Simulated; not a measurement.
{"formula": "Y7NBr12", "space_group": "R-3", "property": "Bader charges", "method": {"name": "r²SCAN+rVV10, with Bader's analysis of the density", "program": "our DFT code", "known_error": "In our tests on over 100 crystals, our DFT code's and VASP's mean charges of an element differed by 0.01 e in the median, and by about 0.3 e at most, in perchlorates, where our DFT code's match a calculation with all the electrons."}, "notes": ["Sites are numbered by element in the order of the structure's list, and are given only where an element's atoms differ by 0.05 e or more.", "A Bader charge is not an oxidation state: in a salt it's usually smaller, and in an alloy it also counts how the atoms share the space.", "Our own script averages the atoms' charges, and gives any maximum of the density on a bond between two like atoms of a non-metal or metalloid to those atoms.", "Electrons between the atoms, as in an electride, count as an atom's unless the density has a maximum there."], "structure": {"cell": {"a": 14.153, "c": 9.484}, "sites": [["Y", "3a", 0, 0, 0], ["Y", "18f", 0.0439, 0.1568, 0.3541], ["N", "3b", 0, 0, 0.5], ["Br", "18f", 0.0203, 0.5868, 0.1654], ["Br", "18f", 0.053, 0.1887, 0.8376]], "relaxed_in": "r²SCAN+rVV10", "starting_structure": "a calculated one from the Alexandria database"}, "values": {"mean_charges_e": {"Y": 1.68, "N": -2.39, "Br": -0.78}, "charges_of_unlike_sites_e": {"Y1": 1.8, "Y2": 1.66}, "mean_basin_volumes_Å3": {"Y": 16.2, "N": 18.7, "Br": 34.7}}, "ground_state": {"method": "r²SCAN+rVV10", "program": "our DFT code", "energy_above_hull_meV_per_atom": 34, "magnetic_order": "none"}, "run_times": {"this_property": ["Our DFT code, r²SCAN+rVV10 single point with Bader charges (20 atoms, 200 k-points): 38 s on 16 vCPUs (Intel Xeon)."]}}